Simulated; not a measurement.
{"formula": "CaZn2N2", "space_group": "P-3m1", "property": "relaxed structure and ground state", "method": {"name": "r²SCAN", "program": "dft", "in_general": "The crystal is relaxed with density functional theory in a plane-wave PAW code, using r²SCAN, a meta-GGA functional, with spin. DFT starts from a learned potential's guess (PET-MAD or PET-OMat) where that lies near the starting structure, and from the starting structure too where the guess goes far. A few collinear magnetic orders are tried wherever a moment survives, and the relaxation keeps the starting symmetry unless such an order lowers it. All this is at 0 K, for perfectly ordered crystals, without zero-point energy, spin–orbit coupling, a Hubbard U or long-range dispersion forces."}, "values": {"volume_Å3_per_atom": 12.25, "density_g_per_cm3": 5.39, "formation_energy_eV_per_atom": -0.546, "cohesive_energy_eV_per_atom": 3.47, "band_gap_eV": 1.13, "least_direct_gap_eV": 1.13, "magnetic_order": "none"}, "structure": {"cell": {"a": 3.44, "c": 5.977}, "sites": [["Ca", "1a", 0, 0, 0], ["Zn", "2d", "1/3", "2/3", 0.3617], ["N", "2d", "1/3", "2/3", 0.7387]], "relaxed_in": "r²SCAN", "starting_structure": "a calculated one from the Materials Project", "before_relaxation": {"space_group": "P-3m1", "cell": {"a": 3.446, "c": 5.99}, "sites": [["Ca", "1a", 0, 0, 0], ["Zn", "2d", "1/3", "2/3", 0.362], ["N", "2d", "1/3", "2/3", 0.7384]]}}, "notes_on_the_results": {"notes": ["Relaxed CaZn₂N₂: space group P-3m1, 5 atoms in the primitive cell, 12.25 Å³ per atom, 5.39 g/cm³", "Neighbours: Ca has 6 N at 2.53 Å and 6 Zn at 2.94 Å [CaN₆ octahedron, angles 86 to 94°]. Zn has 4 N (3 at 2.08 and 1 at 2.25 Å), 3 Zn at 2.58 Å and 3 Ca at 2.94 Å [ZnN₄ tetrahedron]. N has 4 Zn (3 at 2.08 and 1 at 2.25 Å) and 3 Ca at 2.53 Å. The shortest Ca–Ca distance is 3.44 Å.", "Formation energy: −0.546 eV per atom, from fcc Ca (space group Fm-3m), hcp Zn (space group P6_3/mmc) and N₂ molecules.", "Magnetism: no moments survive from a start with parallel spins.", "Band gap (r²SCAN): 1.13 eV, direct, at Γ."]}, "run_times": {"this_calculation": ["r²SCAN single point, 2 runs (5 atoms): 5 s (196 k-points, spin-polarised) and 5 s (847 k-points) on 4 vCPUs (AMD EPYC).", "r²SCAN relaxation (5 atoms, 196 k-points, 5 steps): 7 s on 4 vCPUs (AMD EPYC).", "r²SCAN single point with band energies, 2 runs (5 atoms, 196 k-points): 6 s (bands at 3 k-points) and 8 s (bands at 131 k-points) on 4 vCPUs (AMD EPYC).", "Together these used 2.1 vCPU-minutes."]}}